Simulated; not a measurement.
{"formula": "RuP2", "space_group": "Pnnm", "property": "self-trapping of a carrier as a small polaron", "of": {"carrier": "hole"}, "method": {"name": "r²SCAN supercell at one k-point, searched from several distortions in PBEsol, with the carrier's self-interaction avoided by taking its energy from an orbital of the distorted, neutral cell and its forces from a run with a twentieth of it", "program": "VASP 6.6.1, with our DFT code for the permittivities", "known_error": "In 34 cases in oxides and halides, of which only three were free holes, it agreed with measurement on whether a carrier traps itself."}, "caution": "Some of these results are doubtful; see the notes after them.", "structure": {"cell": {"a": 5.116, "b": 5.902, "c": 2.896}, "sites": [["Ru", "2a", 0, 0, 0], ["P", "4g", 0.1628, 0.3736, 0]], "relaxed_in": "r²SCAN", "starting_structure": "a measured one from the Crystallography Open Database"}, "values": {"trapping_energy_eV": 0.0}, "ground_state": {"method": "r²SCAN", "program": "our DFT code", "energy_above_hull_meV_per_atom": 0, "magnetic_order": "none"}, "notes_on_the_results": {"notes": ["The supercell has 48 atoms, and its images lie 9.7 Å apart. In that cell, at one mean-value k-point, away from Γ, VASP relaxed six starting distortions with PBEsol, in which none bound the hole, and then the likeliest of them with r²SCAN. In r²SCAN, at that k-point, the undistorted cell's highest filled orbital is 100% on Ru, counting only what lies within spheres about the atoms.", "No self-trapped hole was found. From the likeliest starting structure it spread too far to count as localised in both functionals, even when the forces that it exerts on the atoms were artificially increased. So the trapping energy is given as 0. A large polaron, wider than the cell, isn't ruled out.", "A starting distortion around a single atom was calculated for Ru and P. Much of the valence-band top lies on Ru.", "The remaining notes are on the crystal's structure and ground state.", "At its size, the gap in r²SCAN is typically 20 to 40% too narrow, by our tests, and can be under half the real one."]}, "run_times": {"this_property": ["Our DFT code, r²SCAN single point (6 atoms, 108 k-points): 4 s on 4 vCPUs (AMD EPYC).", "Our DFT code, r²SCAN DFPT Γ-point phonons, permittivity and Born charges with their ground state (6 atoms, 270 k-points, further k-points of its own for the field's response): 18 s on 16 vCPUs (AMD EPYC)."]}}